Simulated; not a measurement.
{"formula": "Ba2MgPd", "space_group": "R3m", "property": "plasma frequency and Fermi velocity", "method": {"name": "r²SCAN+rVV10", "program": "The DFT code and BoltzTraP2 26.3.1", "known_error": "In our tests on 28 metals, its plasma frequencies missed the measured ones by 13% in the median and were mostly too high, most of all in the magnets Fe and FeSn, at 1.7 and 2.6 times the measured."}, "notes": ["BoltzTraP2 interpolated the bands from 515 irreducible k-points. The sums over the Fermi surface are at 300 K, without spin–orbit coupling. The plasma frequency is Drude's, unscreened. All electrons are taken to have one mean free path λ, which isn't calculated. Correlations that make electrons heavier are left out.", "These are the figures of the magnetic order that is given, and can change much with that order."], "values": {"plasma_frequency_eV": 2.18, "rms_fermi_velocity_1e5_m_per_s": 4.23, "resistivity_times_mean_free_path_1e-16_ohm_m2": 46.4, "lowest_plasma_frequency_eV": 1.21, "highest_plasma_frequency_eV": 2.53, "resistivity_times_mean_free_path_along_best_axis_1e-16_ohm_m2": 35.9, "resistivity_times_mean_free_path_along_worst_axis_1e-16_ohm_m2": 112}, "structure": {"cell": {"a": 4.667, "c": 25.166}, "sites": [["Ba", "3a", 0, 0, 0], ["Ba", "3a", 0, 0, 0.1792], ["Mg", "3a", 0, 0, 0.4229], ["Pd", "3a", 0, 0, 0.7587]], "relaxed_in": "r²SCAN+rVV10", "starting_structure": "a calculated one from the Alexandria database"}, "ground_state": {"method": "r²SCAN+rVV10", "program": "dft", "energy_above_hull_meV_per_atom": null, "magnetic_order": "antiferromagnetic"}, "notes_on_the_results": {"notes": ["The plasma frequency is 2.53 eV in the ab plane and 1.21 along c, with a root mean square of 2.18. On their own k-mesh, these sums have 0.40 states per eV and atom at the Fermi level.", "The resistivity times λ is 35.9 × 10⁻¹⁶ Ω m² in the ab plane and 112 along c, with a harmonic mean of 46.4.", "The remaining notes are on the crystal's structure and ground state.", "The spin density's absolute value adds up to 0.75 μB per formula unit, and the moments within atomic spheres, without their signs, to 0.06. Before it's relaxed, this state lies 9.2 meV per atom below the one without spin. DFT often gives a metal weak moments that the real one lacks, so this one's may not be real.", "The lowest ferrimagnetic state lies 2.2 meV per atom above this one, with the full k-points and before either is relaxed.", "The energy above the hull has no value, since the competing phases weren't searched for spins that no one atom holds, which could lower them too. The crystal's state without spin lies at least 56 meV per atom above the hull, by our list of measured and predicted phases in the same method, and perhaps much more."]}, "run_times": {"this_property": ["r²SCAN+rVV10 single point with band energies, 3 runs (8 atoms, 784 k-points, spin-polarised): from 2.5 min (bands at 30 k-points) to 11 min (bands at 198 k-points) on 4 vCPUs (Intel Xeon), summing to 17 min.", "r²SCAN+rVV10 single point with band energies, 4 runs (8 atoms, 784 k-points, spin-polarised): from 1.8 min (bands at 320 k-points) to 3.0 min (bands at 515 k-points) on 16 vCPUs (Intel Xeon), summing to 9.3 min.", "BoltzTraP2, band interpolation and Boltzmann transport, 4 runs (8 atoms, 10 bands): from 4 s (30 irreducible k-points) to 7 s (198 irreducible k-points) on 4 vCPUs, summing to 21 s.", "Together these used 3.7 vCPU-hours."]}}